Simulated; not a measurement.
{"reaction": "GaCl2(dmp) → GaCl2 + dmp", "what": "Loss of dmp from dichloro(3-dimethylaminopropyl)gallium as a radical, in the gas", "ligands": {"dmp": "3-dimethylaminopropyl"}, "about": "Each species is calculated as one uncharged molecule in vacuum, in its lowest form found, whatever its form in a real solid, liquid or vapour. Molecules are chosen to fill series, and some have never been made.", "series": ["Loss of dmp from MCl2(dmp) as a radical, in the gas", "Loss of X from GaCl2X as a radical, in the gas", "Loss of dmp from Ga(dmp)Z2 as a radical, in the gas"], "method": {"program": "The DFT code, in Gaussian basis sets, with all electrons and scalar relativity (X2C).", "structures": "Shapes, conformers and spins were searched with the learned potential OrbMol-v2. The lowest few of each spin were then relaxed in PBE0-D3(BJ), which also gave the harmonic vibrations. That used x2c-TZVPPall on C and H, and the energies' basis on other atoms.", "energies": "Single points on those structures, each with a search for lower electronic states, in x2c-TZVPPall (quadruple zeta from K on) with added diffuse functions, and with no counterpoise correction. Open shells are unrestricted, and so is a singlet where that lowers it. Each species has the spin that is lowest in ωB97M-V, which is the main method. ωB97M(2) is a double hybrid.", "CCSD(T)": "On restricted Hartree–Fock orbitals, in x2c-TZVPPall, plus MP2's change on going to x2c-QZVPPall with added diffuse functions. Hf to Hg instead have cc-pwCVTZ-PP and cc-pwCVQZ-PP, with core potentials. The valence is correlated, with any shells just under it, and the rest is frozen. It isn't extrapolated to a complete basis.", "thermal_terms": "An ideal gas at 1 bar, of rigid rotors with PBE0-D3(BJ)'s unscaled harmonic vibrations. The entropy of modes under about 100 cm⁻¹ is damped by Grimme's formula. Only one conformer counts, so entropies and free energies of floppy molecules are rough. All the methods share these terms, and the spin–orbit shift.", "charges_and_bond_orders": "Intrinsic charges and spin populations come from the DFT code's own form of intrinsic atomic orbitals, and bond orders are Wiberg–Mayer indices in similar orbitals.", "spin_orbit_coupling": "Only degenerate radicals' first-order lowering is counted, from their PBE0 orbitals, or for a free atom from the DFT code's built-in PBE atom."}, "check_against_measurements": "This reaction counts as unchecked, as the check had too few cases like it. On 36 measured main-group bond enthalpies (nearly all to H, halogens or alkyls, and none of them to Ga or In), ωB97M-V is off by a mean of 10 kJ/mol (3.1%), and passes the marks that were set beforehand.", "check_of_the_search": "Of 139 random reactions that were searched again, with 2.5 times the effort and other random starts, 0 of 263 species and 2 of 32 saddles came out over 4 kJ/mol lower. The largest fall in a barrier was 41 kJ/mol (13%). The reaction enthalpies moved by a mean of 0.1 kJ/mol (0.04%). That leaves out 1 whose repeat hadn't ended.", "products_less_reactants": {"enthalpy_at_298_K_kJ_per_mol": {"ωB97M-V": 408.5, "PBE0-D3(BJ)": 393.2, "r²SCAN-D4": 380.6, "ωB97M(2)": 420.9, "CCSD(T)": 423.3}, "agreement": "The 5 values agree on its sign. They span 43 kJ/mol, or 10% of ωB97M-V's.", "its_parts_kJ_per_mol": {"ωB97M-V electronic energy": 425.0, "spin–orbit shift": 0.0, "PBE0-D3(BJ) zero-point energy": -20.4, "heating to 298 K": 3.9}, "PBE0-D3(BJ)_entropy_at_298_K_J_per_mol_K": 221, "ωB97M-V_Gibbs_energy_at_1_bar_kJ_per_mol": {"298 K": 343, "500 K": 297, "700 K": 253}, "D3(BJ)_dispersion's_part_of_PBE0's_value_kJ_per_mol": 22.9}, "the_broken_bond_in_PBE0-D3(BJ)": {"ligand": "dmp", "binds": "by 2 of its 2 possible donor atoms", "distances_Å": {"Ga–C": 1.966, "Ga–N": 2.122}, "sum_of_those_bonds'_orders": 1.23, "ligand's_intrinsic_charge_e": 0.01, "ligand's_Bader_charge_e": -0.24, "electronic_energy_to_part_the_unrelaxed_fragments_kJ_per_mol": 456, "their_relaxation_afterwards_kJ_per_mol": {"the rest": -3, "the ligand": -44}}, "ceilings_on_the_rate": {"method": "A rough ceiling, as no path was searched: the equilibrium constant, times the rate at which the two products would rejoin if every collision of hard spheres 5 Å across did so, and at most kT/h. A barrier to rejoining, a change of spin or the need to line up makes the real rate lower, perhaps by powers of ten. It's the forward rate alone, in the high-pressure limit, so a small molecule at a reactor's pressure can be far slower, and a surface far faster. The rates aren't checked against measurements, and an error of 10 kJ/mol changes one 8-fold at 300 °C. The methods share their entropies, whose error can be tenfold too, and isn't in the spread.", "200 °C": {"log10_of_the_rate_per_s": {"ωB97M-V": -23.8, "PBE0-D3(BJ)": -22.1, "r²SCAN-D4": -20.7, "ωB97M(2)": -25.1, "CCSD(T)": -25.4}, "spread_across_methods_in_powers_of_ten": 4.7, "in_ωB97M-V": {"set_by": "the products' parting", "ΔH_kJ_per_mol": 408, "log10_of_the_prefactor_of_exp(−ΔH/RT)_per_s": 21.3}}, "300 °C": {"log10_of_the_rate_per_s": {"ωB97M-V": -15.9, "PBE0-D3(BJ)": -14.5, "r²SCAN-D4": -13.4, "ωB97M(2)": -17.1, "CCSD(T)": -17.3}, "spread_across_methods_in_powers_of_ten": 3.9, "in_ωB97M-V": {"set_by": "the products' parting", "ΔH_kJ_per_mol": 407, "log10_of_the_prefactor_of_exp(−ΔH/RT)_per_s": 21.2}}, "400 °C": {"log10_of_the_rate_per_s": {"ωB97M-V": -10.4, "PBE0-D3(BJ)": -9.3, "r²SCAN-D4": -8.3, "ωB97M(2)": -11.4, "CCSD(T)": -11.6}, "spread_across_methods_in_powers_of_ten": 3.3, "in_ωB97M-V": {"set_by": "the products' parting", "ΔH_kJ_per_mol": 406, "log10_of_the_prefactor_of_exp(−ΔH/RT)_per_s": 21.1}}}, "species": [{"species": "GaCl2(dmp)", "name": "dichloro(3-dimethylaminopropyl)gallium", "formula": "C5H12Cl2GaN", "spin": "singlet", "starts_relaxed": {"by the learned potential": 24, "by DFT, until clearly higher": 1}, "in_PBE0-D3(BJ)": {"bonds_to_the_centre": [{"ligand": "Cl", "count": 2, "distances_Å": {"Ga–Cl": 2.169}, "bond_order": 0.87, "relaxed_force_constant_N_per_m": 203, "ligand's_intrinsic_charge_e": -0.38}, {"ligand": "dmp", "count": 1, "binds": "by 2 of its 2 possible donor atoms", "distances_Å": {"Ga–C": 1.966, "Ga–N": 2.122}, "sum_of_those_bonds'_orders": 1.23, "ligand's_intrinsic_charge_e": 0.01}], "angles_degrees": {"C–Ga–Cl": [117, 125], "C–Ga–N": [90], "Cl–Ga–Cl": [111], "Cl–Ga–N": [103, 104]}, "centre's_charge_e": {"intrinsic": 0.76, "Bader": 1.52}, "dipole_moment_D": 6.29, "highest_filled_level_eV": -7.56, "orbital_gap_eV": 7.08, "zero_point_energy_kJ_per_mol": 452.3, "entropy_at_298_K_J_per_mol_K": 451, "strongest_harmonic_infrared_bands_[cm⁻¹,km/mol]": [[390, 92], [1496, 36], [1505, 38], [3035, 99], [3057, 38]], "atoms_Å": "Ga 0.000 0.000 0.000; Cl -1.221 -1.788 0.133; Cl 0.809 0.263 -2.006; C -0.282 1.625 1.070; C 0.816 1.617 2.137; C 2.060 0.888 1.645; N 1.723 -0.462 1.148; C 2.832 -1.035 0.383; C 1.370 -1.361 2.251; H -0.175 2.481 0.401; H -1.277 1.670 1.509; H 0.452 1.142 3.051; H 1.112 2.629 2.425; H 2.826 0.810 2.425; H 2.493 1.432 0.802; H 2.532 -2.003 -0.015; H 3.076 -0.381 -0.452; H 3.712 -1.166 1.023; H 2.209 -1.451 2.949; H 1.119 -2.340 1.848; H 0.497 -0.988 2.783"}}, {"species": "GaCl2", "name": "gallium dichloride", "formula": "Cl2Ga", "spin": "doublet", "⟨S²⟩_in_ωB97M-V": 0.754, "starts_relaxed": {"by the learned potential": 8, "by DFT, until clearly higher": 3}, "in_PBE0-D3(BJ)": {"bonds_to_the_centre": [{"ligand": "Cl", "count": 2, "distances_Å": {"Ga–Cl": 2.154}, "bond_order": 1.04, "relaxed_force_constant_N_per_m": 208, "ligand's_intrinsic_charge_e": -0.29}], "angles_degrees": {"Cl–Ga–Cl": [119]}, "centre's_charge_e": {"intrinsic": 0.58, "Bader": 1.1}, "centre's_intrinsic_spin_population": 0.69, "dipole_moment_D": 1.74, "highest_filled_level_eV": -7.15, "orbital_gap_eV": 2.98, "zero_point_energy_kJ_per_mol": 5.3, "entropy_at_298_K_J_per_mol_K": 302, "strongest_harmonic_infrared_bands_[cm⁻¹,km/mol]": [[113, 4], [363, 22], [412, 102]], "atoms_Å": "Ga 0.000 0.000 0.000; Cl -2.016 -0.518 0.554; Cl 1.107 -1.304 -1.309"}}, {"species": "dmp", "name": "3-dimethylaminopropyl radical", "formula": "C5H12N", "smiles": "[CH2]CCN(C)C", "spin": "doublet", "⟨S²⟩_in_ωB97M-V": 0.753}], "run_times": ["search over shapes, conformers and spins, with the learned potential OrbMol-v2, 3 runs (3 to 21 atoms): 12 to 91 s each on 4 vCPUs (AMD EPYC).", "PBE0-D3(BJ) relaxations and vibrations, in the DFT code, 2 runs (18 to 21 atoms): 72 to 319 s each on 8 vCPUs (AMD EPYC).", "single points in four functionals, with PBE0's charges and bond orders, in the DFT code, 2 runs (18 to 21 atoms): 45 to 188 s each on 8 vCPUs (AMD EPYC).", "PBE0-D3(BJ) relaxations and vibrations, in the DFT code (3 atoms): 71 s on 4 vCPUs (AMD EPYC).", "single points in four functionals, with PBE0's charges and bond orders, in the DFT code (3 atoms): 21 s on 4 vCPUs (AMD EPYC).", "CCSD(T) in a triple-zeta basis, and MP2 in a quadruple-zeta one, in the DFT code (21 atoms): 479 s on 32 vCPUs (AMD EPYC).", "CCSD(T) in a triple-zeta basis, and MP2 in a quadruple-zeta one, in the DFT code (3 atoms): 15 s on 4 vCPUs (AMD EPYC).", "CCSD(T) in a triple-zeta basis, and MP2 in a quadruple-zeta one, in the DFT code (18 atoms): 506 s on 16 vCPUs (AMD EPYC).", "PBE0-D3(BJ) single points of the two unrelaxed fragments, in the DFT code (3 atoms): 9 s on 8 vCPUs (AMD EPYC)."]}